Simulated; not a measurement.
{"formula": "Ba2Ge5Si3O18", "space_group": "P-6", "property": "band gap", "method": {"name": "HSE06, without phonons or spin–orbit coupling, but for the values that name the coupling", "program": "dft"}, "values": {"band_gap_eV": 5.33, "gap_type": "indirect", "valence_top_at": "M", "conduction_bottom_at": "Γ", "least_direct_gap_eV": 5.53, "least_direct_gap_at": "Γ", "band_gap_with_spin_orbit_eV": 5.34}, "structure": {"cell": {"a": 6.692, "c": 9.763}, "sites": [["Ba", "2g", 0, 0, 0.2532], ["Ge", "2h", "1/3", "2/3", 0.2579], ["Ge", "3j", 0.4496, 0.0247, 0], ["Si", "3k", 0.457, 0.4153, 0.5], ["O", "3j", 0.3845, 0.2518, 0], ["O", "3k", 0.4105, 0.1481, 0.5], ["O", "6l", 0.0987, 0.6666, 0.3628], ["O", "6l", 0.1152, 0.4237, 0.1487]], "relaxed_in": "r²SCAN", "starting_structure": "a calculated one from the Materials Project"}, "ground_state": {"method": "r²SCAN", "program": "dft", "energy_above_hull_meV_per_atom": 12, "band_gap_eV": 4.15, "magnetic_order": "none"}, "notes_on_the_results": {"notes": ["The gap with spin–orbit coupling is HSE06's, plus the 0.01 eV that the coupling adds to the gap in r²SCAN on this structure."], "on_the_method": {"known_error": "In our tests on crystals other than halides to which it gave 4 to 6 eV, HSE06 missed 14 measured band gaps by 0.4 eV on average, nearly always too narrow, and 28 edges of absorption by as much, either way."}}, "run_times": {"this_property": ["HSE06 single point with band energies (28 atoms, 18 k-points, bands at 2 k-points): 31 s on 16 vCPUs (Intel Xeon 6975P-C).", "r²SCAN+SOC single point with band energies (28 atoms, 48 k-points, with a search for the band edges over many further k-points): 75 s on 16 vCPUs (AMD EPYC).", "Together these used 28 vCPU-minutes.", "Of these, the runs added for a study of the band edges with spin–orbit coupling (methods run: r²SCAN+SOC) used 20 vCPU-minutes.", "A calculation may also rest on runs that weren't added for it."]}}